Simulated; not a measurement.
{"material": "amorphous SiO₂/largely crystalline HfO₂ with an oxide layer of 50% Sr and 50% Ta", "family": "dipole layers between amorphous silica and largely crystalline hafnia", "design": {"dopant": "Ta", "codopant": "Sr", "share": 50}, "added_cations_1e14_per_cm2": {"Sr": 3.63, "Ta": 3.63}, "method": "Learned potentials made this structure. NEP89 quenched the two films, and PET-MAD relaxed them, and then, with every mass set to 25 u, melted the middle of the stack at 5000 K, held it at 3200 K for 4.5 ps, cooled it to 1400 K in 9 ps and then to 100 K, and relaxed it. r²SCAN at 500 eV (PAW, Γ point, dipole correction) then relaxed it for up to 12 steps, towards 0.12 eV/Å. Atoms tagged 0 stayed where the potentials put them, and those tagged 2 moved as one body. The undoped stacks' and crystalline oxides' values were calculated beforehand in the DFT code, with the same PAW files. A threshold shift is the vacuum step of a blank, which is the same stack with a layer of HfO₂, less this stack's.", "check_against_measurements": "This method missed its check: for six elements, differences between mean shifts were 0.32 V off, where 0.25 was allowed and predicting no change gives 0.44. That supports a large change's direction, and not its size. The other quantities are unchecked. Measured with Sr alone, in other stacks: the most negative of five caps of unknown dose (Kirsch et al., Applied Physics Letters, 2008), whose shifts were 0.25 to 0.6 V in size (Sivasubramani et al., VLSI Symposium 2007).", "limits": "There is no silicon channel, gate metal or fixed charge, and the layer was put at the interface by hand. The potentials have no explicit long-range electrostatics. PET-MAD's energies favour large dipoles more than r²SCAN's do, so it probably exaggerates differences between layers. The slab's free faces can set its gap. The melt's height is fixed by an assumed volume for each oxide, which the added thickness mostly repeats.", "note": "This is one small glass. Its step scatters from glass to glass by 0.6 to 1.2 V, depending on the layer, so only the mean of many is a prediction. A state's shares are as the DFT code divides it among the atoms, and another division would give other shares.", "zero_of_the_shifts": "The blank only adds HfO₂ to HfO₂, which should shift nothing, yet its vacuum step lies 0.26 ± 0.05 V from that of the stack with no layer, for an unknown cause. So the zero of these shifts is unsure by about that much, and those from the blank were mostly more negative than the measured ones.", "threshold_shift_of_all_cells_V": {"mean": -0.627, "standard_error": 0.074, "cells": 128, "mean_from_the_stack_with_no_layer": -0.362}, "r2SCAN": {"vacuum_step_hafnia_less_silica_eV": -1.066, "slab_gap_eV": 3.983, "highest_filled_state_shares": {"O": 0.96, "Si": 0.0, "Hf": 0.04, "Ta": 0.0, "Sr": 0.0}, "lowest_empty_state_shares": {"O": 0.36, "Si": 0.0, "Hf": 0.21, "Ta": 0.43, "Sr": 0.01}, "threshold_shift_V": -0.933, "largest_force_left_eV_per_angstrom": 0.062, "dopants": {"Sr": {"effective_coordination_number": 5.07, "oxygen_bond_angstrom": 2.541, "share_of_its_oxygens_on_Si": 0.22, "share_of_its_oxygens_on_Hf": 0.56}, "Ta": {"effective_coordination_number": 4.44, "oxygen_bond_angstrom": 1.899, "share_of_its_oxygens_on_Si": 0.0, "share_of_its_oxygens_on_Hf": 0.71}}, "Si_O_Si_bridges": 47, "oxygens_on_one_Si": 2, "O_O_bonds": 0}, "HSE06_on_that_structure": {"vacuum_step_hafnia_less_silica_eV": -1.165, "slab_gap_eV": 5.103}, "structure_from_the_learned_potentials": {"cell_angstrom": [10.5, 10.5, 29.0], "elements": "O O O O Si O O Si O O O Si O O Si O O Si O O O O O O O O O O Si O Si O Si O O Si O Si O O O O Si O Si O O Si O O Si Si Si O O Si O O O O O Si Si O Si Si O Si Si Si O O O O O O O O O O O Hf Hf O Hf Hf O O O O O O O O O O O O O Hf O Hf O Hf O O O Hf O O O O Hf O O O O O Hf O Hf O Hf Hf Hf Hf Hf Hf Hf Hf O O O Hf Hf O O Hf O O O Hf O Hf O O O O Ta O O Sr O Sr O O O Ta Ta Sr O Sr O Ta O O", "tags": "1011110101001111001100110100100110001000100101010101011100000001010010011121111122212121112221212222221212111222111122121121111121221222222211121111111111111111111111", "positions_angstrom": [[1.323, 1.957, 9.641], [8.316, 8.392, 5.192], [5.111, 3.989, 11.633], [1.648, 0.393, 11.74], [1.515, 1.967, 11.265], [8.768, 4.592, 11.95], [6.318, 6.711, 5.014], [4.567, 2.501, 11.305], [1.421, 1.264, 5.268], [6.368, 0.285, 9.892], [6.534, 1.057, 5.693], [5.37, 5.598, 5.706], [5.53, 8.466, 10.634], [4.434, 5.021, 9.242], [6.844, 9.422, 10.602], [0.207, 2.738, 11.819], [9.181, 1.003, 5.334], [1.27, 0.757, 8.565], [7.457, 1.057, 14.012], [8.135, 2.05, 11.557], [0.269, 9.429, 5.468], [5.67, 9.144, 5.5], [8.171, 7.182, 12.267], [3.55, 7.407, 9.068], [2.613, 5.385, 7.309], [6.76, 5.674, 10.55], [7.86, 4.992, 7.87], [8.038, 2.604, 7.05], [5.236, 5.242, 10.629], [3.978, 0.631, 5.469], [2.709, 4.539, 5.924], [9.19, 6.132, 9.869], [4.077, 7.758, 10.59], [3.137, 3.019, 6.222], [5.168, 0.045, 7.766], [8.206, 8.943, 8.093], [1.281, 9.853, 9.4], [0.126, 0.5, 5.851], [1.202, 4.577, 5.332], [2.591, 0.856, 7.638], [2.973, 2.563, 11.679], [9.595, 8.329, 7.514], [6.825, 8.054, 5.775], [4.356, 6.394, 11.445], [2.78, 1.459, 6.137], [4.728, 2.193, 9.694], [8.992, 4.563, 5.53], [8.249, 6.003, 11.238], [10.44, 6.802, 5.54], [5.525, 1.534, 12.199], [10.389, 5.257, 6.013], [2.318, 9.883, 10.659], [3.793, 6.082, 8.149], [2.806, 8.485, 11.31], [9.353, 3.561, 9.621], [7.132, 1.121, 12.477], [3.939, 5.173, 5.037], [8.042, 10.459, 7.527], [7.034, 8.044, 7.404], [0.086, 0.824, 7.464], [4.993, 6.322, 7.106], [9.786, 8.22, 5.899], [7.77, 4.099, 6.52], [8.054, 8.847, 9.693], [9.235, 4.966, 8.739], [4.945, 0.638, 9.247], [6.305, 4.276, 5.862], [5.329, 0.082, 6.143], [9.223, 3.219, 11.224], [7.97, 1.132, 6.415], [10.423, 5.112, 7.647], [3.714, 10.423, 10.026], [1.194, 1.856, 14.901], [9.798, 3.528, 20.333], [5.754, 7.033, 23.932], [8.488, 8.797, 19.105], [7.002, 0.023, 19.888], [2.172, 1.532, 18.756], [7.196, 9.967, 16.724], [7.331, 10.002, 12.034], [8.517, 1.781, 22.17], [1.797, 8.778, 23.558], [4.383, 0.03, 22.459], [4.374, 0.383, 20.255], [9.631, 3.531, 22.459], [5.951, 5.223, 19.829], [5.795, 5.276, 21.976], [1.821, 3.66, 20.033], [5.909, 7.949, 14.79], [1.997, 3.849, 17.074], [8.196, 7.027, 23.984], [2.944, 0.029, 23.983], [3.268, 5.28, 22.171], [10.341, 4.795, 15.17], [0.503, 7.031, 23.93], [10.047, 6.977, 20.362], [5.754, 3.529, 23.934], [0.546, 8.777, 21.973], [2.945, 3.529, 23.986], [1.796, 5.279, 23.558], [8.196, 0.028, 23.982], [7.049, 8.778, 23.56], [3.665, 7.427, 16.814], [1.797, 1.777, 23.558], [0.454, 9.098, 14.591], [0.545, 5.28, 21.972], [10.251, 0.004, 20.22], [8.397, 0.149, 18.167], [4.743, 7.014, 20.3], [3.268, 1.78, 22.17], [8.519, 8.778, 22.169], [8.516, 5.28, 22.168], [8.582, 6.938, 18.176], [7.086, 3.57, 19.961], [2.667, 4.624, 14.468], [4.394, 5.279, 18.438], [8.195, 3.53, 23.986], [5.795, 1.771, 21.976], [0.406, 8.67, 19.664], [0.544, 1.77, 21.974], [3.286, 3.484, 18.677], [10.438, 7.948, 17.892], [7.047, 1.777, 23.56], [6.478, 8.531, 19.836], [3.518, 0.067, 18.266], [0.527, 5.221, 19.88], [0.609, 1.881, 19.89], [8.524, 3.432, 18.516], [4.382, 3.53, 22.462], [5.868, 1.739, 19.829], [2.945, 7.029, 23.984], [5.796, 8.777, 21.976], [6.873, 4.66, 14.749], [9.633, 0.03, 22.457], [7.048, 5.279, 23.56], [3.268, 8.779, 22.169], [0.504, 3.531, 23.928], [4.383, 7.031, 22.46], [5.755, 0.03, 23.932], [0.504, 0.029, 23.93], [7.205, 1.82, 18.178], [5.587, 8.73, 16.531], [7.376, 6.635, 20.038], [9.633, 7.03, 22.457], [8.648, 3.162, 16.435], [4.795, 8.927, 18.644], [7.399, 5.05, 17.633], [4.574, 3.52, 20.351], [0.74, 0.082, 15.635], [1.981, 6.265, 19.005], [1.958, 10.058, 16.873], [4.943, 5.907, 14.039], [9.753, 1.807, 18.466], [0.944, 7.109, 15.987], [9.811, 5.152, 18.293], [2.377, 8.811, 19.207], [4.595, 2.039, 18.163], [8.307, 4.89, 15.824], [3.572, 7.228, 18.659], [6.263, 1.732, 15.918], [6.611, 7.572, 17.88], [8.179, 8.726, 14.131], [8.771, 6.787, 16.101], [1.373, 3.713, 15.338], [9.679, 0.12, 16.54], [4.534, 10.46, 16.522]]}, "structure_after_r2SCAN": {"cell_angstrom": [10.5, 10.5, 29.0], "elements": "O O O O Si O O Si O O O Si O O Si O O Si O O O O O O O O O O Si O Si O Si O O Si O Si O O O O Si O Si O O Si O O Si Si Si O O Si O O O O O Si Si O Si Si O Si Si Si O O O O O O O O O O O Hf Hf O Hf Hf O O O O O O O O O O O O O Hf O Hf O Hf O O O Hf O O O O Hf O O O O O Hf O Hf O Hf Hf Hf Hf Hf Hf Hf Hf O O O Hf Hf O O Hf O O O Hf O Hf O O O O Ta O O Sr O Sr O O O Ta Ta Sr O Sr O Ta O O", "tags": "1011110101001111001100110100100110001000100101010101011100000001010010011121111122212121112221212222221212111222111122121121111121221222222211121111111111111111111111", "positions_angstrom": [[1.304, 1.957, 9.635], [8.316, 8.392, 5.192], [5.073, 3.996, 11.609], [1.622, 0.395, 11.73], [1.486, 1.967, 11.259], [8.751, 4.601, 11.931], [6.318, 6.711, 5.014], [4.532, 2.515, 11.27], [1.421, 1.264, 5.268], [6.346, 0.296, 9.875], [6.534, 1.057, 5.693], [5.37, 5.598, 5.706], [5.514, 8.467, 10.602], [4.435, 5.025, 9.233], [6.821, 9.426, 10.576], [0.176, 2.746, 11.804], [9.181, 1.003, 5.334], [1.27, 0.757, 8.565], [7.432, 1.097, 13.941], [8.097, 2.063, 11.481], [0.269, 9.429, 5.468], [5.67, 9.144, 5.5], [8.178, 7.217, 12.221], [3.54, 7.416, 9.047], [2.613, 5.385, 7.309], [6.755, 5.672, 10.534], [7.86, 4.992, 7.87], [8.038, 2.604, 7.05], [5.231, 5.253, 10.623], [3.978, 0.631, 5.469], [2.709, 4.539, 5.924], [9.186, 6.138, 9.857], [4.061, 7.767, 10.569], [3.137, 3.019, 6.222], [5.168, 0.045, 7.766], [8.206, 8.943, 8.093], [1.277, 9.849, 9.388], [0.126, 0.5, 5.851], [1.202, 4.577, 5.332], [2.591, 0.856, 7.638], [2.944, 2.57, 11.658], [9.595, 8.329, 7.514], [6.825, 8.054, 5.775], [4.331, 6.399, 11.417], [2.78, 1.459, 6.137], [4.695, 2.203, 9.662], [8.992, 4.563, 5.53], [8.237, 6.018, 11.222], [10.44, 6.802, 5.54], [5.481, 1.546, 12.17], [10.389, 5.257, 6.013], [2.301, 9.883, 10.658], [3.793, 6.082, 8.149], [2.795, 8.487, 11.303], [9.354, 3.564, 9.605], [7.097, 1.145, 12.412], [3.939, 5.173, 5.037], [8.042, 10.459, 7.527], [7.034, 8.044, 7.404], [0.086, 0.824, 7.464], [4.993, 6.322, 7.106], [9.786, 8.22, 5.899], [7.77, 4.099, 6.52], [8.046, 8.859, 9.687], [9.235, 4.966, 8.739], [4.92, 0.646, 9.238], [6.305, 4.276, 5.862], [5.329, 0.082, 6.143], [9.197, 3.229, 11.201], [7.97, 1.132, 6.415], [10.423, 5.112, 7.647], [3.697, 10.429, 10.025], [0.919, 1.888, 14.623], [9.505, 3.492, 19.996], [5.471, 6.995, 23.597], [8.174, 8.771, 18.788], [6.722, 0.007, 19.575], [1.904, 1.516, 18.456], [6.892, 9.934, 16.455], [7.291, 10.027, 11.996], [8.233, 1.744, 21.835], [1.513, 8.74, 23.224], [4.1, -0.008, 22.124], [4.095, 0.349, 19.924], [9.347, 3.494, 22.124], [5.677, 5.204, 19.487], [5.512, 5.238, 21.641], [1.523, 3.64, 19.688], [5.65, 7.968, 14.501], [1.722, 3.874, 16.766], [7.913, 6.99, 23.65], [2.661, -0.009, 23.648], [2.984, 5.242, 21.836], [10.037, 4.855, 14.889], [0.22, 6.993, 23.596], [9.742, 6.947, 20.022], [5.471, 3.491, 23.599], [0.263, 8.74, 21.639], [2.661, 3.491, 23.652], [1.513, 5.241, 23.224], [7.912, -0.009, 23.648], [6.765, 8.74, 23.225], [3.376, 7.368, 16.46], [1.513, 1.739, 23.224], [0.224, 9.146, 14.258], [0.261, 5.242, 21.637], [9.97, -0.036, 19.855], [8.132, 0.124, 17.869], [4.446, 6.978, 19.967], [2.984, 1.743, 21.835], [8.235, 8.741, 21.835], [8.233, 5.242, 21.834], [8.29, 6.918, 17.893], [6.794, 3.547, 19.645], [2.324, 4.696, 14.181], [4.089, 5.254, 18.107], [7.912, 3.493, 23.651], [5.511, 1.733, 21.642], [0.154, 8.623, 19.332], [0.261, 1.732, 21.64], [2.998, 3.438, 18.358], [10.15, 7.935, 17.568], [6.764, 1.74, 23.226], [6.182, 8.516, 19.524], [3.219, 0.037, 17.95], [0.238, 5.2, 19.551], [0.32, 1.852, 19.557], [8.245, 3.408, 18.202], [4.098, 3.493, 22.128], [5.586, 1.717, 19.5], [2.661, 6.991, 23.649], [5.512, 8.739, 21.641], [6.543, 4.641, 14.487], [9.35, -0.008, 22.122], [6.764, 5.241, 23.226], [2.984, 8.741, 21.834], [0.221, 3.493, 23.593], [4.099, 6.993, 22.125], [5.471, -0.008, 23.597], [0.22, -0.008, 23.596], [6.939, 1.796, 17.864], [5.299, 8.717, 16.235], [7.083, 6.618, 19.747], [9.35, 6.992, 22.122], [8.387, 3.174, 16.124], [4.492, 8.894, 18.318], [7.098, 5.022, 17.349], [4.282, 3.487, 20.015], [0.444, 0.115, 15.328], [1.68, 6.305, 18.737], [1.635, 10.073, 16.58], [4.568, 5.935, 13.989], [9.496, 1.785, 18.108], [0.693, 7.152, 15.622], [9.518, 5.134, 17.975], [2.11, 8.805, 18.873], [4.323, 2.01, 17.825], [8.005, 4.893, 15.523], [3.301, 7.191, 18.323], [5.947, 1.712, 15.652], [6.288, 7.515, 17.591], [8.006, 8.786, 14.092], [8.446, 6.787, 15.822], [1.052, 3.754, 15.044], [9.352, 0.052, 16.191], [4.217, 10.42, 16.2]]}, "run_times": ["melt and quench of 2 cells with the learned potential PET-MAD, 64 runs (166 atoms): 3,141 to 6,192 s each on 4 vCPUs (AMD EPYC).", "r²SCAN relaxation, 128 runs (166 atoms): 117 to 1,399 s each on 16 vCPUs (AMD EPYC, Intel Xeon).", "HSE06 single point, 4 runs (166 atoms): 472 to 750 s each on 16 vCPUs (AMD EPYC, Intel Xeon)."]}